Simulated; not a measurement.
{"step": "the O vacancy + H₂ → 2 H on its cations", "site": "a vacancy of O", "place": "0.8 Å into the orthorhombic Hf₀.₅Zr₀.₅O₂ from interface 1, orthorhombic Hf₀.₅Zr₀.₅O₂(100) under amorphous Al₂O₃", "stack": "orthorhombic Hf₀.₅Zr₀.₅O₂(100) on amorphous Al₂O₃", "series": ["the reactions of one O vacancy (at O137, a vacancy of O) in a stack of orthorhombic Hf₀.₅Zr₀.₅O₂(100) on amorphous Al₂O₃, by the reagent", "the step the O vacancy + H₂ → 2 H on its cations, at the O vacancy of orthorhombic Hf₀.₅Zr₀.₅O₂ in a stack of orthorhombic Hf₀.₅Zr₀.₅O₂(100) on amorphous Al₂O₃, by its depth at interface 1, orthorhombic Hf₀.₅Zr₀.₅O₂(100) under amorphous Al₂O₃"], "model": "The clean cell has 285 atoms and is 11.3 × 11.3 Å in the plane. It repeats 13 Å of orthorhombic Hf₀.₅Zr₀.₅O₂ and 11 Å of amorphous Al₂O₃, with no vacuum. The periodic stack has 13 Å of orthorhombic Hf₀.₅Zr₀.₅O₂(100), at its own lattice, and 11 Å of amorphous Al₂O₃, with two abrupt interfaces and no hydrogen. The crystal's longest axis is normal to the interfaces, so it is polarised along them, and not across them. The glass was melted and quenched between the crystal's faces, with springs to keep the crystal whole, on the learned potential NEP89, and then annealed on the learned potential PET-MAD, while a restraint kept the layers from polarising along the normal. This one was chosen from 8 that r²SCAN relaxed, by their energies, gaps, built-in fields and odd coordinations. It was made with Hf, of which Zr then replaced half, in an ordered pattern. r²SCAN aged it by keeping whichever of 322 local disturbances lowered it, and relaxed its atoms and its period. The disorder of so small a cell leaves a built-in field of about 0.3 V/nm in the orthorhombic Hf₀.₅Zr₀.₅O₂, in r²SCAN. It is one model of many possible local structures.", "method": "Plane-wave PAW DFT in our DFT code, with waves that fade out about a cutoff of 510 eV and end at 561, the one k-point (¼, ¼, ¼) and 0.01 eV of Gaussian smearing. A model of springs sketched routes for this step, with its possible partners and the sides from which they meet. PET-MAD and another learned potential followed those, and proposed 1 route. The meta-GGA r²SCAN took a single point at each one's top, and relaxed the ends of each, with all atoms free in a fixed lattice. It ran a climbing-image nudged elastic band of five inner images on 1 of them. The values in the screened hybrid HSE06, the double range-separated hybrid HISS, r²SCAN+rVV10 and the GGA RPBE are single points on r²SCAN's structures. The periodic images of each stage's fitted dipole are removed by this study's own model of layered dielectrics. Every functional's start, top and end were solved with a search for lower electronic states. This is one step at one site of one model, and another mechanism can be lower. The energies have no vibrations, tunnelling or temperature.", "known_errors": "Against 10 measured activation energies of H₂'s reaction with dangling bonds and of the H's loss, with zero-point terms, HSE06 was 0.35 eV off on average (16% of their size). That missed our marks, but beat predicting no change between like cases. The others' mean misses were: HISS 0.36 eV (17%), r²SCAN 0.39 eV (18%). At the Si and Ge of a channel, its barriers counted from H₂ in the gas were on average 0.33 eV too low (21%), and its energies to free an H atom 0.48 eV too high (18%). Some of the measured barriers count from H₂ dissolved in the oxide, which could move that first error by 0.1 eV (6%) either way. Those are all in Si, SiGe, SiC or SiO₂, and no other material's, passivant's or step's energy was checked. In 162 cases drawn at random, a wider search from another seed found a top over 0.1 eV lower in r²SCAN for 11, by up to 1.05 eV (65% of its barrier). In 124 cases, VASP's r²SCAN barrier on the same structures differed by 0.01 eV on average (0.9%).", "notes": ["In r²SCAN the step between the relaxed ends differs from its name, as O274–H287 also forms.", "In r²SCAN the start reacted as it relaxed, so it was relaxed again with Al180–H286, Zr43–H286 and Hf47–H287 held apart, at about a learned potential's distance. It is no minimum, and energies that count from it depend on that distance.", "The hybrids' values are single points on r²SCAN's path.", "In HSE06, HISS, r²SCAN, r²SCAN+rVV10 and RPBE throughout the step a carrier stays in the stack's own bands, or on atoms further from the site, so the reacting atoms have another charge than the cell's, and the energies have no correction."], "conventions": "The reaction energy is the end's less the start's. Each is this route's own local minimum, with the reactants or the products side by side, and their lowest form can lie well under it. Atoms keep their numbers in the clean stack, but for added ones and the site's own H, which follow those, and z runs across the layers. Each near atom is given in one periodic image, so a bond may cross the cell's edge. An IAO charge is an atom's charge in our DFT code's intrinsic atomic orbitals.", "bonds_in_r²SCAN": {"broken": ["Zr41–O274", "Zr43–H287", "H286–H287"], "formed": ["Zr41–H287", "Hf47–H286", "Al180–H286", "Al188–O265", "O274–H287"]}, "barrier_eV": {"HSE06": 0.44, "HISS": 0.52, "r²SCAN": 0.46, "r²SCAN+rVV10": 0.46, "RPBE": 0.47}, "reverse_barrier_eV": {"HSE06": 0.66, "HISS": 0.7, "r²SCAN": 0.57, "r²SCAN+rVV10": 0.56, "RPBE": 0.6}, "reaction_energy_eV": {"HSE06": -0.22, "HISS": -0.18, "r²SCAN": -0.11, "r²SCAN+rVV10": -0.1, "RPBE": -0.13}, "agreement_of_the_functionals": {"spread_of_the_barrier": "0.08 eV, or 18% of HSE06's barrier", "all_give_the_reaction_energy_one_sign": true}, "paths": {"r²SCAN": {"distance_along_it_angstrom": [0.0, 0.36, 1.17, 1.8, 2.64, 3.37, 3.99], "uncorrected_energy_eV": [0.0, 0.06, 0.05, 0.04, 0.46, 0.01, -0.11], "lengths_angstrom": {"Zr41–O274": [2.21, 2.21, 2.21, 2.21, 2.3, 2.42, 2.53], "Zr41–H287": [3.06, 3.01, 3.15, 3.15, 2.77, 2.57, 2.41], "Zr43–H286": [2.34, 2.29, 2.19, 2.22, 2.23, 2.13, 2.12], "Zr43–H287": [2.18, 2.23, 2.36, 2.55, 3.07, 3.38, 3.65], "Hf47–H286": [2.86, 2.68, 2.47, 2.28, 2.21, 2.12, 2.09], "Hf47–H287": [2.72, 2.88, 2.93, 2.45, 2.13, 2.4, 2.68], "Al180–H286": [2.64, 2.5, 2.84, 2.73, 2.42, 2.04, 1.88], "Al188–O265": [2.55, 2.58, 2.54, 2.41, 2.23, 2.04, 1.99], "O274–H287": [2.54, 2.53, 2.4, 2.13, 1.29, 0.98, 0.99], "H286–H287": [0.76, 0.75, 0.75, 0.76, 0.97, 1.72, 2.27]}}}, "hydrogen's_vibrations_in_r²SCAN": {"moving_atoms_with_all_others_held": ["H286", "H287"], "harmonic_modes_per_cm": {"start": [346, 535, 598, 850, 1056, 4146], "top": ["637i", 697, 858, 1316, 1598, 1876], "end": [701, 903, 1229, 1262, 1409, 3163]}, "zero_point_energy_to_add_eV": {"barrier": {"H": -0.074, "D": -0.052}, "reverse_barrier": {"H": -0.144, "D": -0.102}, "reaction_energy": {"H": 0.07, "D": 0.05}}}, "rates": {"about": "Estimates as (kT/h) exp(−barrier/kT), with any zero-point term above, and with no entropy or tunnelling. They are for atoms that already lie as at that end, so the supply of a reactant isn't in them. A barrier under 0.15 eV has none, nor has a path with no top between its ends, or an end that is held or that lies over a dip. The isotope ratio is from the harmonic partition functions of the modes above. An error of 0.1 eV is a factor of 18 at 125 °C, and of 6 at 400 °C.", "reverse at 125 °C": {"log10_per_second": {"HSE06": 6.4, "HISS": 5.9, "r²SCAN": 7.5, "r²SCAN+rVV10": 7.7, "RPBE": 7.1}, "spread_in_decades": 1.8, "rate_over_that_with_D_for_every_moving_H": 3.5}, "reverse at 400 °C": {"log10_per_second": {"HSE06": 9.3, "HISS": 9.0, "r²SCAN": 10.0, "r²SCAN+rVV10": 10.0, "RPBE": 9.7}, "spread_in_decades": 1.0, "rate_over_that_with_D_for_every_moving_H": 2.2}}, "electrons_in_HSE06": {"gap of orthorhombic Hf₀.₅Zr₀.₅O₂, eV": 5.57, "start": {"iao_charges": {"H286": 0.07, "H287": 0.01, "Al180": 1.23, "Zr43": 1.56, "Hf47": 1.55}}, "top": {"iao_charges": {"H286": -0.22, "H287": 0.26, "Al180": 1.21, "Zr43": 1.58, "Hf47": 1.51}}, "end": {"iao_charges": {"H286": -0.29, "H287": 0.38, "Al180": 1.13, "Zr43": 1.58, "Hf47": 1.53}}}, "ends_in_r²SCAN": {"start": [{"atom": "H286", "bonds_angstrom": {"H287": 0.755}}, {"atom": "H287", "bonds_angstrom": {"H286": 0.755, "Zr43": 2.184}, "bond_angles_degrees": [92.7]}, {"atom": "Al180", "bonds_angstrom": {"O211": 1.739, "O253": 1.759, "O265": 1.79, "O149": 1.946, "O237": 1.99}}, {"atom": "Zr43", "bonds_angstrom": {"O128": 2.017, "O265": 2.079, "O143": 2.082, "O104": 2.09, "O115": 2.111, "O99": 2.18, "H287": 2.184}}, {"atom": "Hf47", "bonds_angstrom": {"O130": 2.031, "O110": 2.061, "O274": 2.066, "O120": 2.075, "O253": 2.127, "O261": 2.133}}], "end": [{"atom": "H286", "bonds_angstrom": {"Al180": 1.878, "Hf47": 2.086, "Zr43": 2.119}, "bond_angles_degrees": [101.7, 105.5, 147.2]}, {"atom": "H287", "bonds_angstrom": {"O274": 0.989, "Zr41": 2.409}, "bond_angles_degrees": [85.2]}, {"atom": "Al180", "bonds_angstrom": {"O211": 1.774, "O253": 1.797, "O265": 1.836, "H286": 1.878, "O237": 1.955, "O149": 2.008}}, {"atom": "Zr43", "bonds_angstrom": {"O128": 2.0, "O143": 2.093, "O115": 2.103, "H286": 2.119, "O104": 2.145, "O265": 2.196, "O99": 2.214}}, {"atom": "Hf47", "bonds_angstrom": {"O130": 1.998, "O120": 2.063, "H286": 2.086, "O253": 2.131, "O110": 2.133, "O261": 2.179, "O274": 2.209}}]}, "near_atoms_in_r²SCAN_angstrom": {"start": {"H287": [-0.83, -0.16, -0.76], "H286": [-0.92, -0.11, -0.01], "O274": [1.43, -0.15, 0.39], "Hf47": [1.28, 1.56, -0.75], "O237": [-0.94, 0.28, 1.94], "Al192": [0.81, -0.13, 2.05], "O120": [1.23, 0.0, -2.12], "O145": [0.14, -2.48, 0.21], "O253": [0.57, 2.31, 1.11], "Al180": [-1.17, 2.16, 1.33], "Zr41": [1.73, -1.8, -1.04], "Zr43": [-2.91, 0.4, -1.14], "O128": [-2.52, -1.56, -1.44], "O99": [-1.44, 0.65, -2.73], "O130": [-0.22, 2.75, -1.44], "O265": [-2.65, 1.75, 0.42], "O108": [0.15, -2.32, -2.39], "O233": [1.18, -1.75, 2.69], "Al155": [-2.41, -0.64, 2.44], "O260": [-2.53, -2.02, 1.42], "O261": [2.9, 2.2, 0.48], "Al165": [0.96, -3.17, 1.6], "O110": [2.51, 2.24, -2.25], "Al200": [1.85, 3.63, 1.4], "O211": [-1.68, 2.63, 2.92], "O149": [-1.56, 3.98, 0.75], "O115": [-3.39, 2.22, -2.1], "O143": [-4.59, 0.12, 0.06], "O104": [-4.44, -0.14, -2.45], "Al188": [-4.94, 1.24, 1.44], "Al161": [-2.66, 4.14, 2.42]}, "top, those over 0.1 Å from the start": {"H287": [0.0, 0.0, 0.0], "H286": [-0.71, 0.5, -0.42], "O274": [1.2, -0.21, 0.42], "Hf47": [1.17, 1.59, -0.79], "Al192": [0.76, -0.13, 2.16], "O128": [-2.38, -1.52, -1.4], "O130": [-0.21, 2.84, -1.51], "O265": [-2.81, 1.71, 0.56], "O149": [-1.61, 3.91, 0.69], "Al188": [-4.83, 1.24, 1.39]}, "end, those over 0.1 Å from the start": {"H287": [0.35, -0.76, 0.38], "H286": [-0.89, 1.01, -0.31], "O274": [1.15, -0.2, 0.58], "Hf47": [1.07, 1.57, -0.74], "O237": [-1.04, 0.23, 2.0], "Al192": [0.69, -0.02, 2.38], "O120": [1.25, -0.06, -2.0], "Al180": [-1.24, 2.02, 1.24], "Zr41": [1.81, -1.97, -1.1], "Zr43": [-2.79, 0.43, -1.05], "O128": [-2.32, -1.48, -1.37], "O130": [-0.14, 2.93, -1.57], "O265": [-2.97, 1.77, 0.68], "O108": [0.25, -2.35, -2.46], "O233": [1.13, -1.7, 2.81], "O260": [-2.53, -2.12, 1.46], "O261": [2.81, 2.11, 0.45], "Al165": [0.93, -3.07, 1.65], "O149": [-1.62, 3.89, 0.59], "O104": [-4.32, -0.14, -2.44], "Al188": [-4.77, 1.27, 1.37]}}, "run_times": ["r²SCAN relaxation in our DFT code (285 atoms): 179 s on 16 vCPUs (AMD EPYC).", "r²SCAN single point with a search for lower states in our DFT code, 5 runs (284 to 286 atoms): 318 to 2,438 s each on 16 vCPUs (AMD EPYC, AMD EPYC 9755, Intel Xeon).", "sketches of the reaction's routes from a model of springs: 7 s on 2 vCPUs (AMD EPYC).", "searches for saddles and their ends with a learned potential, and not DFT (286 atoms): 23 s on one shared H100.", "search of the reaction's routes with the learned potential PET-MAD (286 atoms): 1,015 s on 16 vCPUs (AMD EPYC).", "r²SCAN single point in our DFT code (286 atoms): 118 s on 16 vCPUs (AMD EPYC 9755).", "r²SCAN relaxation of a reaction's end in our DFT code, 4 runs (284 to 286 atoms): 214 to 569 s each on 16 vCPUs (AMD EPYC, Intel Xeon).", "r²SCAN elastic band in our DFT code (286 atoms): 2,713 s on 16 vCPUs (AMD EPYC 9755).", "HSE06 single point with a search for lower states in our DFT code, 4 runs (284 to 286 atoms): 1,495 to 2,153 s each on 32 vCPUs (AMD EPYC, Intel Xeon).", "HSE06 single point with a search for lower states in our DFT code (285 atoms): 53 s on one H100.", "HISS single point with a search for lower states in our DFT code, 4 runs (284 to 286 atoms): 1,587 to 2,122 s each on 32 vCPUs (AMD EPYC, Intel Xeon).", "HISS single point with a search for lower states in our DFT code (285 atoms): 71 s on one H100.", "RPBE single point with a search for lower states in our DFT code, 5 runs (284 to 286 atoms): 204 to 511 s each on 16 vCPUs (AMD EPYC, AMD EPYC 9755, Intel Xeon).", "r²SCAN+rVV10 single point with a search for lower states in our DFT code, 5 runs (284 to 286 atoms): 176 to 1,304 s each on 16 vCPUs (AMD EPYC, AMD EPYC 9755, Intel Xeon, Intel Xeon 6975P-C).", "r²SCAN displacements of hydrogen in our DFT code, 3 runs (286 atoms): 580 to 874 s each on 16 vCPUs (Intel Xeon)."]}